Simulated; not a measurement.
{"formula": "Cu2O(SO4)", "space_group": "C2/m", "property": "relaxed structure and ground state", "method": {"name": "PBE", "program": "VASP 6.6.1", "in_general": "The crystal is relaxed with density functional theory in VASP, a plane-wave PAW code, using PBE, a GGA functional, with spin. DFT starts from a learned potential's guess (PET-MAD or PET-OMat) where that lies near the starting structure, and from the starting structure too where the guess goes far. A few collinear magnetic orders are tried wherever a moment survives, and the relaxation keeps the starting symmetry unless such an order lowers it. All this is at 0 K, for perfectly ordered crystals, without zero-point energy, spin–orbit coupling, a Hubbard U or long-range dispersion forces. VASP gives the energies, forces and stresses, and our own optimiser moves the atoms and the cell, with the stress corrected for the finite cutoff."}, "structure": {"cell": {"a": 9.526, "b": 6.436, "c": 7.937, "beta": 123.91}, "sites": [["Cu", "4e", 0.25, 0.25, 0], ["Cu", "4i", 0.0802, 0, 0.2182], ["S", "4i", 0.4032, 0, 0.6842], ["O", "4i", 0.1495, 0, 0.018], ["O", "4i", 0.3064, 0, 0.459], ["O", "4i", 0.297, 0, 0.764], ["O", "8j", 0.0164, 0.3085, 0.7545]], "relaxed_in": "PBE", "starting_structure": "a measured one from the Crystallography Open Database", "before_relaxation": {"space_group": "C2/m", "cell": {"a": 9.37, "b": 6.319, "c": 7.639, "beta": 122.34}, "sites": [["Cu", "4e", 0.25, 0.25, 0], ["Cu", "4i", 0.0721, 0, 0.2182], ["S", "4i", 0.3976, 0, 0.6843], ["O", "4i", 0.1514, 0, 0.0217], ["O", "4i", 0.2947, 0, 0.4593], ["O", "4i", 0.2962, 0, 0.7768], ["O", "8j", 0.0084, 0.3094, 0.7502]]}}, "values": {"volume_Å3_per_atom": 12.62, "density_g_per_cm3": 3.93, "formation_energy_eV_per_atom": -0.9, "band_gap_eV": 0.26, "least_direct_gap_eV": 0.37, "magnetic_order": "antiferromagnetic", "net_spin_moment_μB_per_formula_unit": 0.0, "largest_atomic_spin_moment_μB": 0.52}, "measured": ["Measured at an unlisted temperature: a = 9.370 Å, b = 6.319 Å, c = 7.639 Å and β = 122.34° (Effenberger, Monatshefte für Chemie - Chemical Monthly, 1985; COD 9009694). The relaxed volume is 5.7% larger. In the measured cell, the relaxed fractional coordinates put every atom within 0.12 Å of its measured place."], "notes_on_the_results": {"notes": ["Relaxed Cu₂O(SO₄): space group C2/m, 16 atoms in the primitive cell, 12.62 Å³ per atom, 3.93 g/cm³", "Neighbours: Cu1 has 6 O (2 at 1.92, 2 at 2.01 and 2 at 2.69 Å) [CuO₄ square, angles 84 to 96°]. Cu2 has 5 O at 1.92 to 2.25 Å [distorted CuO₅ trigonal bipyramid]. S has 4 O (1 at 1.46, 1 at 1.49 and 2 at 1.52 Å). O1 has 4 Cu (2 at 1.92, 1 at 1.93 and 1 at 2.03 Å). O2 has 1 S at 1.49 Å and 1 Cu at 1.92 Å (S–O–Cu 143°). O3 has 1 S at 1.46 Å and 2 Cu at 2.69 Å. O4 has 1 S at 1.52 Å and 2 Cu at 2.01 and 2.25 Å. The shortest Cu–Cu distance is 2.90 Å.", "Formation energy: −0.900 eV per atom, from fcc Cu (space group Fm-3m), orthorhombic S₈ (space group Fddd) and O₂ molecules.", "Magnetism: antiferromagnetic, with no net moment. Spins are parallel out to 2.90 Å, and opposed in half of the Cu1–Cu2 pairs at 3.07 Å and in all of the Cu1–Cu1 pairs at 3.22 Å. The moments within atomic spheres, whose radii are about 0.4 of each atom's shortest bond and so grow with it, are Cu1 ±0.45; Cu2 ±0.52; O1 ±0.22; O4 ±0.05 and 0.00 μB.", "This is the lowest state found from 15 collinear starts. On the structure relaxed from parallel spins, rougher runs with fewer k-points give the states these energies in meV per Cu, by the share of pairs that are opposed: this order (none of Cu2–Cu2 at 2.90 Å, half of Cu1–Cu2 at 3.07 Å, none of Cu1–Cu1 at 4.78 Å and none of Cu2–Cu2 at 4.96 Å), −9.0; none of Cu2–Cu2 at 2.90 Å, half of Cu1–Cu2 at 3.07 Å, none of Cu1–Cu1 at 4.78 Å and all of Cu2–Cu2 at 4.96 Å, −7.3; all of Cu2–Cu2 at 2.90 Å, half of Cu1–Cu2 at 3.07 Å, all of Cu1–Cu1 at 4.78 Å and none of Cu2–Cu2 at 4.96 Å, −3.0; none of Cu2–Cu2 at 2.90 Å, all of Cu1–Cu2 at 3.07 Å, none of Cu1–Cu1 at 4.78 Å and none of Cu2–Cu2 at 4.96 Å, 0. With each relaxed and with the full k-points, this state lies 12.1 meV per Cu below the state that parallel spins led to. Some spins of a parallel start turned over by themselves, so there is no relaxed parallel state to compare with. The list leaves out further states, from −1.9 up.", "This order shifts atoms by up to 0.03 Å, which is averaged out in the structure above. Before that averaging, Cu2 has 5 O at 1.92 to 2.28 Å.", "Band gap (PBE): 0.26 eV, indirect. The least direct gap is 0.37 eV. That is in the zone of the magnetic cell, which is twice as large as the crystal's primitive cell and folds its bands."]}, "run_times": {"this_calculation": ["VASP, PBE single point, 21 runs: from 27 s (16 atoms, 64 k-points, light settings) to 6.9 min (32 atoms, 120 k-points, spin-polarised) on 32 vCPUs, summing to 52 min.", "The learned potential PET-OMat, finite-difference Hessian to precondition DFT's relaxation, 3 runs: from 8 s (16 atoms) to 13 s (32 atoms) on 4 vCPUs, summing to 32 s.", "VASP, PBE relaxation, 3 runs (spin-polarised): from 6.6 min (16 atoms, 100 k-points, 3 steps) to 21 min (16 atoms, 120 k-points, 5 steps) on 32 vCPUs (AMD EPYC), summing to 37 min.", "VASP, PBE single point with band energies (32 atoms, 120 k-points, bands at 160 k-points, spin-polarised): 30 min on 32 vCPUs (AMD EPYC).", "Together these used 64 vCPU-hours."]}}